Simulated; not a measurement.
{"formula": "FeAu3O6", "space_group": "C2/m", "property": "band gap and magnetic moments under pressure", "method": {"name": "r²SCAN+U (U = 2.5 eV on Fe), from cells of slightly less and more volume with the shape and atoms relaxed, at 0 K", "program": "dft", "known_error": "In our tests of r²SCAN on nine mostly stiff crystals without moments, the gap's dE/d ln V was on average 1.0 eV from the measured one and its dE/dP 7 meV per GPa, though a soft crystal's error per GPa can be many times that, and those tests say nothing of a magnet's slopes."}, "notes": ["The slopes leave out spin–orbit coupling, which can change them.", "The remaining notes are on the crystal's structure and ground state.", "In our tests on oxides, the gap in r²SCAN with a U missed measured ones by 0.5 eV on average, and was about as often too wide as too narrow.", "r²SCAN+U can choose the wrong magnetic order, or give one to a crystal that really has none."], "caution": "Some of these results are doubtful; see the notes after them.", "structure": {"cell": {"a": 9.36, "b": 6.309, "c": 4.382, "beta": 90.78}, "sites": [["Fe", "2a", 0, 0, 0], ["Au", "2b", 0, 0.5, 0], ["Au", "4f", 0.25, 0.25, 0.5], ["O", "4i", 0.1721, 0, 0.7172], ["O", "8j", 0.0837, 0.2486, 0.217]], "relaxed_in": "r²SCAN+U (U = 2.5 eV on Fe)", "starting_structure": "a guess, made by putting other elements into another crystal's structure, and relaxing or resizing it with learned potentials"}, "values": {"gap_slope_with_pressure_meV_per_GPa": 26.2, "gap_slope_with_log_volume_eV": -3.19, "least_direct_gap_slope_with_log_volume_eV": -3.05, "log_moment_slope_with_log_volume": 0.04, "hydrostatic_bulk_modulus_GPa": 122}, "ground_state": {"method": "r²SCAN+U", "program": "dft", "energy_above_hull_meV_per_atom": 0, "band_gap_eV": 1.06, "band_gap_with_spin_orbit_eV": 1.09, "magnetic_order": "antiferromagnetic"}, "notes_on_the_results": {"notes": ["With 2% less and more volume (steps of 0.02 in ln V), and the shape and atoms relaxed, in the same magnetic order, the pressure changes by +2.56 and −2.32 GPa, which is a bulk modulus of 122 GPa. Each 1% of volume changes a by 0.21%, b by 0.12% and c by 0.68%, and the angles too.", "The r²SCAN+U gap changes by +63 meV when squeezed and by −65 meV when stretched, so dE/d ln V is −3.19 eV and dE/dP is 26.2 meV per GPa.", "The least direct gap changes by +60 meV when squeezed and by −62 meV when stretched, so its dE/d ln V is −3.05 eV and its dE/dP is 25.0 meV per GPa.", "The integral of the spin density's size, which is 0.48 μB per atom, changes by −0.08% when squeezed and by +0.08% when stretched, so d ln m/d ln V is 0.04.", "Its elastic constants didn't settle whether the structure is mechanically stable, and these results are for it with its symmetry kept."]}, "run_times": {"this_property": ["r²SCAN+U relaxation in a fixed cell, 9 runs (20 atoms, 144 k-points, spin-polarised): from 28 s (1 step) to 46 s (3 steps) on 16 vCPUs (AMD EPYC), summing to 5.8 min.", "r²SCAN+U single point with band energies, 3 runs (20 atoms, 144 k-points, bands at 60 k-points, spin-polarised): 27 to 32 s each on 16 vCPUs (AMD EPYC), summing to 91 s.", "Together these used 2.0 vCPU-hours."]}}